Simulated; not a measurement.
{"formula": "La8Rh3Ir", "space_group": "Cm", "property": "plasma frequency and Fermi velocity", "method": {"name": "r²SCAN", "program": "The DFT code and BoltzTraP2 26.3.1", "known_error": "In our tests on 28 metals, its plasma frequencies missed the measured ones by 13% in the median and were mostly too high, most of all in the magnets Fe and FeSn, at 1.7 and 2.6 times the measured."}, "notes": ["BoltzTraP2 interpolated the bands from 3365 irreducible k-points. The sums over the Fermi surface are at 300 K, without spin–orbit coupling. The plasma frequency is Drude's, unscreened. All electrons are taken to have one mean free path λ, which isn't calculated. Correlations that make electrons heavier are left out."], "caution": "The crystal's structure or ground state is in some doubt; see the notes after the results.", "structure": {"cell": {"a": 14.398, "b": 8.627, "c": 6.462, "beta": 108.2}, "sites": [["La", "2a", 0.0011, 0, -0.0006], ["La", "2a", 0.2418, 0, 0.4375], ["La", "2a", 0.5, 0, 0], ["La", "2a", 0.742, 0, 0.4363], ["La", "4b", 0.0414, 0.2493, 0.5531], ["La", "4b", 0.2838, 0.2504, 0.989], ["Rh", "2a", 0.6618, 0, 0.8142], ["Rh", "4b", 0.1217, 0.2518, 0.1747], ["Ir", "2a", 0.1601, 0, 0.8056]], "relaxed_in": "r²SCAN", "starting_structure": "a calculated one from the Alexandria database"}, "values": {"plasma_frequency_eV": 2.9, "rms_fermi_velocity_1e5_m_per_s": 3.35, "resistivity_times_mean_free_path_1e-16_ohm_m2": 21.2, "lowest_plasma_frequency_eV": 2.26, "highest_plasma_frequency_eV": 3.75, "resistivity_times_mean_free_path_along_best_axis_1e-16_ohm_m2": 13.5, "resistivity_times_mean_free_path_along_worst_axis_1e-16_ohm_m2": 31.3}, "ground_state": {"method": "r²SCAN", "program": "dft", "energy_above_hull_meV_per_atom": 48, "magnetic_order": "none"}, "notes_on_the_results": {"notes": ["The plasma frequency is 3.75 eV along b, 2.45 at 21° from c and 2.26 at 13° from [101], with a root mean square of 2.90. On their own k-mesh, these sums have 0.91 states per eV and atom at the Fermi level.", "The resistivity times λ is 13.5 × 10⁻¹⁶ Ω m² along b, 27.8 at 26° from [10−1] and 31.3 at 18° from [101], with a harmonic mean of 21.2.", "The remaining notes are on the crystal's structure and ground state.", "Started from a learned potential's guess instead, DFT relaxes the crystal into another form, with space group C2/m and 32.41 Å³ per atom, which is 37 meV per atom lower, and which the energy above the hull doesn't count."]}, "run_times": {"this_property": ["r²SCAN single point with band energies, 11 runs (12 atoms, 126 k-points): from 32 s (bands at 55 k-points) to 2.9 min (bands at 1,161 k-points) on 16 vCPUs, summing to 19 min.", "BoltzTraP2, band interpolation and Boltzmann transport, 4 runs (12 atoms, 8 bands): from 3 s (55 irreducible k-points) to 7 s (1,161 irreducible k-points) on 4 vCPUs (AMD EPYC), summing to 16 s.", "BoltzTraP2, band interpolation and Boltzmann transport (12 atoms, 8 bands, 3,365 irreducible k-points): 36 s on 32 vCPUs (AMD EPYC).", "Together these used 5.4 vCPU-hours."]}}